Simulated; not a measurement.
{"material": "amorphous Zr₀.₇Ca₀.₃O₁.₇ on Si₃Ge", "family": "amorphous insulators on silicon, germanium and other cubic channels", "design": {"channel": "Si3Ge", "host": "Zr", "guest": "Ca", "share": 0.3, "nitrogen": 0}, "what": "one periodic stack of amorphous Zr₀.₇Ca₀.₃O₁.₇ and Si₃Ge(001), with two interfaces", "formula": "Ca13Zr30Ge24O89Si64", "method": "A stack is periodic, with two abrupt interfaces on Si₃Ge(001), and has no native oxide, interlayer, hydrogen or fixed charge. The insulator has just enough extra anions to take the electrons of the faces' cut bonds. The channel is an unstrained, ordered cell of eight atoms, and not a random alloy. The insulator was melted and quenched between the faces by the learned potential PET-MAD, with every mass set to 25 u, under restraints that keep the channel whole, its back bonds free of anions, the anions apart and the film unpolarised. Then r²SCAN relaxed it for up to about eight steps at one k-point, with the channel's inner planes held, and lined up the two sides by the potentials at their atoms. The insulator's edges are medians over 6 cells of the glass alone, which PET-MAD quenched and r²SCAN relaxed. They are from PBE0 with 1/ε∞ of exact exchange, in one snapshot of PET-MAD's zero-point and 300 K vibrations. The channel's edges are HSE06's at r²SCAN's lattice, with the valence edge raised as spin–orbit coupling raises r²SCAN's. The code is our DFT code, but for the channel's lattice and spin–orbit shift and the glass's ε∞, which are VASP's.", "check_against_measurements": {"summary": "This method failed its check, against internal photoemission from one group on 12 channels and photoemission from seven groups on silicon. Between channels, a change in the insulator's conduction edge over the channel's valence edge was 0.68 eV off (root mean square), where 0.5 was allowed and predicting no change gives 0.70. A change of insulator was 0.69 eV off for electrons, against 0.64, and 0.87 for holes, against 0.92. Without silica, both were about twice as far off as predicting no change. Against internal photoemission, the conduction edges of insulators other than silica lay 0.5 eV too low on silicon, on average, and 0.5 eV too high on germanium. Barriers for holes were 0.7 eV too high on average, and Al₂O₃'s and HfO₂'s on silicon 0.9 to 2.3 eV too high. Nine of the alloy channels weren't compared, SiGe among them. The channel's gap, which the barrier for electrons subtracts, is unchecked, as are the density, the permittivity and the bonds.", "properties": {}}, "caveats": ["The potential feels no long-range field, and it sets where the ions near the interface end up, and so the interface's dipole. Melting eight pairs again in r²SCAN moved their mean barriers by up to 0.7 eV, and the standard errors leave that out.", "A stack has a gap if r²SCAN gives it over 0.3 eV at its one k-point. The others are averaged in, and the mean is unsound if they are the majority.", "By our own rule, a cell is partly crystallised if its cations' strongest Bragg peak is over half a perfect crystal's. Glassy ones have 0.15 to 0.4 of it, and some lie between.", "The hybrid's gaps of these glasses can miss those of real films by about 2 eV either way. Silica's is 9.9 eV against a measured 8.9 (Afanas'ev and Stesmans, 2000)."], "against_photoemission": "This very pair wasn't compared. In the check's ZrO₂ on Si, the insulator's conduction edge over the channel's valence edge is 0.57 eV below the median of 3 series of measurements (whose values span 1.0 eV), and the barrier for holes is 0.30 eV above the median of 3 series of measurements (whose values span 0.6 eV). This design may miss by another amount.", "this_stack": {"electron_barrier_ev": null, "hole_barrier_ev": null, "r2scan_gap_at_one_k_point_ev": 1.163}, "mean_of_all_stacks": {"electron_barrier_ev": null, "hole_barrier_ev": null, "percent_with_a_gap": 90.0}, "partly_crystallised": false, "strongest_bragg_peak_of_the_cations": 0.346, "mean_atom_of_the_channel_faces": {"bonds_to_insulator_anions": 2.0, "bonds_to_insulator_cations": 0.0, "bonds_along_the_face": 0.0, "share_with_under_four_bonds": 0.0}, "largest_force_left_ev_angstrom": 0.107, "quench_ps": 13.8, "structure_from_learned_potential": {"lattice_angstrom": [[10.99, 0.0, 0.0], [0.0, 10.99, 0.0], [0.0, 0.0, 31.908]], "sites_fractional": [["Si", 0.9632, 0.9943, 0.4384], ["Si", 0.2759, 0.2565, 0.4278], ["Si", 0.9798, 0.4725, 0.4271], ["Si", 0.2707, 0.786, 0.4363], ["Si", 0.5073, 0.9693, 0.4365], ["Si", 0.7586, 0.2809, 0.4301], ["Si", 0.4655, 0.4785, 0.4372], ["Si", 0.7873, 0.7603, 0.4347], ["Ge", 0.1257, 0.3617, 0.3861], ["Si", 0.3954, 0.1169, 0.3916], ["Ge", 0.119, 0.8884, 0.3947], ["Si", 0.369, 0.6302, 0.3931], ["Ge", 0.6151, 0.3865, 0.3897], ["Si", 0.8648, 0.1273, 0.3902], ["Ge", 0.6337, 0.8583, 0.3898], ["Si", 0.8868, 0.6279, 0.3881], ["Si", 0.994, 0.2421, 0.3444], ["Ge", 0.2536, 0.0028, 0.3472], ["Si", 0.0079, 0.7555, 0.3461], ["Ge", 0.2495, 0.5026, 0.3457], ["Si", 0.5025, 0.2499, 0.3456], ["Ge", 0.7478, 0.9987, 0.3453], ["Si", 0.4972, 0.7443, 0.3463], ["Ge", 0.7507, 0.5065, 0.3454], ["Si", 0.1236, 0.1264, 0.3014], ["Si", 0.3764, 0.3736, 0.3014], ["Si", 0.1236, 0.6264, 0.3014], ["Si", 0.3764, 0.8736, 0.3014], ["Si", 0.6236, 0.1264, 0.3014], ["Si", 0.8764, 0.3736, 0.3014], ["Si", 0.6236, 0.6264, 0.3014], ["Si", 0.8764, 0.8736, 0.3014], ["Si", 0.9986, 0.0014, 0.2593], ["Si", 0.2514, 0.2486, 0.2593], ["Si", 0.9986, 0.5014, 0.2593], ["Si", 0.2514, 0.7486, 0.2593], ["Si", 0.4986, 0.0014, 0.2593], ["Si", 0.7514, 0.2486, 0.2593], ["Si", 0.4986, 0.5014, 0.2593], ["Si", 0.7514, 0.7486, 0.2593], ["Ge", 0.1236, 0.3736, 0.2162], ["Si", 0.3764, 0.1264, 0.2162], ["Ge", 0.1236, 0.8736, 0.2162], ["Si", 0.3764, 0.6264, 0.2162], ["Ge", 0.6236, 0.3736, 0.2162], ["Si", 0.8764, 0.1264, 0.2162], ["Ge", 0.6236, 0.8736, 0.2162], ["Si", 0.8764, 0.6264, 0.2162], ["Si", 0.9986, 0.2486, 0.1722], ["Ge", 0.2514, 0.0014, 0.1722], ["Si", 0.9986, 0.7486, 0.1722], ["Ge", 0.2514, 0.5014, 0.1722], ["Si", 0.4986, 0.2486, 0.1722], ["Ge", 0.7514, 0.0014, 0.1722], ["Si", 0.4986, 0.7486, 0.1722], ["Ge", 0.7514, 0.5014, 0.1722], ["Si", 0.1236, 0.1264, 0.1292], ["Si", 0.3764, 0.3736, 0.1292], ["Si", 0.1236, 0.6264, 0.1292], ["Si", 0.3764, 0.8736, 0.1292], ["Si", 0.6236, 0.1264, 0.1292], ["Si", 0.8764, 0.3736, 0.1292], ["Si", 0.6236, 0.6264, 0.1292], ["Si", 0.8764, 0.8736, 0.1292], ["Si", 0.0049, 0.0011, 0.0839], ["Si", 0.2526, 0.2476, 0.0871], ["Si", 0.0004, 0.5004, 0.0855], ["Si", 0.2506, 0.7523, 0.0855], ["Si", 0.5012, 0.0004, 0.0861], ["Si", 0.7564, 0.2462, 0.0856], ["Si", 0.501, 0.5014, 0.0894], ["Si", 0.7542, 0.7465, 0.0885], ["Ge", 0.1292, 0.3723, 0.0427], ["Si", 0.3846, 0.1331, 0.0438], ["Ge", 0.1364, 0.8784, 0.0372], ["Si", 0.3856, 0.6299, 0.0468], ["Ge", 0.6308, 0.3817, 0.0476], ["Si", 0.8845, 0.1291, 0.0393], ["Ge", 0.6314, 0.871, 0.0456], ["Si", 0.8781, 0.6301, 0.0439], ["Si", 0.0293, 0.2354, 0.996], ["Ge", 0.2661, 0.0322, 0.9889], ["Si", 0.9855, 0.7647, 1.0], ["Ge", 0.2897, 0.4814, 0.0033], ["Si", 0.4978, 0.2744, 0.0047], ["Ge", 0.7743, 0.9751, 0.9986], ["Si", 0.525, 0.7302, 0.0036], ["Ge", 0.736, 0.5174, 0.9993], ["O", 0.0611, 0.5881, 0.6536], ["O", 0.0407, 0.5021, 0.4719], ["O", 0.9994, 0.2966, 0.9506], ["O", 0.1056, 0.9227, 0.5574], ["Zr", 0.5026, 0.777, 0.5982], ["O", 0.5783, 0.9708, 0.4825], ["Ca", 0.4805, 0.1423, 0.6376], ["O", 0.6239, 0.8128, 0.6494], ["O", 0.484, 0.549, 0.7015], ["O", 0.7532, 0.7421, 0.9163], ["Zr", 0.3487, 0.5527, 0.752], ["O", 0.8041, 0.9652, 0.7032], ["Zr", 0.691, 0.9643, 0.5361], ["O", 0.692, 0.2614, 0.4749], ["O", 0.9711, 0.788, 0.7243], ["O", 0.0439, 0.6834, 0.963], ["O", 0.9617, 0.6673, 0.555], ["O", 0.1713, 0.0505, 0.8758], ["Zr", 0.1179, 0.5833, 0.9179], ["Ca", 0.9811, 0.0985, 0.5474], ["O", 0.5501, 0.3445, 0.6592], ["O", 0.7416, 0.1931, 0.8843], ["O", 0.5284, 0.3419, 0.5596], ["O", 0.8727, 0.3739, 0.4388], ["O", 0.0622, 0.0694, 0.724], ["O", 0.242, 0.713, 0.7243], ["O", 0.6023, 0.2359, 0.7555], ["O", 0.1351, 0.1393, 0.9769], ["Ca", 0.8149, 0.8627, 0.7727], ["O", 0.1796, 0.7095, 0.8834], ["Zr", 0.7468, 0.9433, 0.6346], ["O", 0.331, 0.8848, 0.8478], ["Ca", 0.1388, 0.3585, 0.8162], ["O", 0.1238, 0.8378, 0.7958], ["O", 0.6868, 0.7597, 0.8332], ["Zr", 0.8456, 0.227, 0.6505], ["O", 0.317, 0.2593, 0.6645], ["O", 0.3813, 0.8983, 0.575], ["O", 0.7602, 0.525, 0.8444], ["O", 0.7749, 0.4517, 0.9533], ["O", 0.6164, 0.9059, 0.7511], ["Zr", 0.0742, 0.4286, 0.6973], ["O", 0.8682, 0.8795, 0.4488], ["O", 0.3833, 0.741, 0.6471], ["O", 0.9233, 0.6674, 0.8016], ["O", 0.7113, 0.0007, 0.9489], ["O", 0.1896, 0.5447, 0.7849], ["Zr", 0.2528, 0.8087, 0.5452], ["O", 0.841, 0.9012, 0.568], ["Ca", 0.5273, 0.7278, 0.4883], ["Zr", 0.1277, 0.3595, 0.4991], ["Ca", 0.867, 0.6411, 0.6749], ["O", 0.3957, 0.8704, 0.4473], ["O", 0.3635, 0.3716, 0.4416], ["Ca", 0.8497, 0.3734, 0.8971], ["O", 0.5219, 0.5642, 0.6033], ["O", 0.4038, 0.6818, 0.5462], ["Zr", 0.945, 0.1863, 0.7565], ["O", 0.4678, 0.6643, 0.7827], ["Zr", 0.5839, 0.7874, 0.9103], ["O", 0.9533, 0.8577, 0.8643], ["Zr", 0.6005, 0.404, 0.7204], ["Zr", 0.6917, 0.3008, 0.5363], ["Zr", 0.6108, 0.124, 0.9152], ["Ca", 0.5049, 0.7708, 0.7052], ["Zr", 0.3674, 0.048, 0.8711], ["O", 0.0367, 0.3082, 0.5467], ["O", 0.1027, 0.3008, 0.7413], ["Ca", 0.2695, 0.1705, 0.7272], ["O", 0.6053, 0.9793, 0.5898], ["Zr", 0.8509, 0.4995, 0.7873], ["O", 0.2976, 0.4717, 0.6039], ["Ca", 0.5103, 0.872, 0.8102], ["Zr", 0.146, 0.8671, 0.8552], ["Zr", 0.2098, 0.7051, 0.6599], ["Zr", 0.4121, 0.4948, 0.5515], ["Zr", 0.3784, 0.4237, 0.6561], ["O", 0.5752, 0.2175, 0.9671], ["O", 0.7364, 0.474, 0.6794], ["O", 0.512, 0.6404, 0.8826], ["O", 0.9641, 0.5336, 0.7335], ["Zr", 0.8517, 0.6999, 0.8666], ["O", 0.2068, 0.3722, 0.8896], ["O", 0.7408, 0.4765, 0.5389], ["O", 0.1188, 0.8605, 0.6511], ["O", 0.2121, 0.2167, 0.4714], ["O", 0.4968, 0.4245, 0.8371], ["O", 0.8946, 0.8713, 0.9842], ["Ca", 0.8843, 0.0638, 0.8606], ["O", 0.6367, 0.7692, 0.5488], ["O", 0.2298, 0.7573, 0.484], ["O", 0.2665, 0.5338, 0.9518], ["O", 0.9186, 0.0678, 0.6346], ["O", 0.426, 0.3845, 0.7539], ["O", 0.0041, 0.2306, 0.8685], ["O", 0.7769, 0.6125, 0.608], ["O", 0.4932, 0.5232, 0.4851], ["O", 0.4611, 0.2137, 0.8823], ["O", 0.7404, 0.6999, 0.4785], ["O", 0.3992, 0.3685, 0.9828], ["Zr", 0.9858, 0.9409, 0.6884], ["O", 0.2931, 0.2303, 0.8028], ["Zr", 0.4675, 0.2563, 0.8075], ["O", 0.9934, 0.3382, 0.6517], ["Zr", 0.13, 0.2186, 0.9087], ["O", 0.1736, 0.7072, 0.5899], ["O", 0.4672, 0.0621, 0.7022], ["O", 0.2476, 0.4603, 0.5268], ["O", 0.8896, 0.8238, 0.6428], ["O", 0.4756, 0.0736, 0.8156], ["Zr", 0.0057, 0.8116, 0.592], ["Ca", 0.0913, 0.4967, 0.5866], ["Ca", 0.4123, 0.4226, 0.905], ["O", 0.6806, 0.5109, 0.766], ["O", 0.5394, 0.9594, 0.8879], ["O", 0.3318, 0.0553, 0.9387], ["O", 0.9245, 0.3393, 0.7967], ["O", 0.6789, 0.1102, 0.6585], ["O", 0.8682, 0.058, 0.7908], ["O", 0.9654, 0.5547, 0.8856], ["Zr", 0.7859, 0.6487, 0.5445], ["O", 0.8237, 0.2348, 0.7141], ["O", 0.6155, 0.6251, 0.9853], ["Zr", 0.6332, 0.0711, 0.7234], ["O", 0.479, 0.8019, 0.9623], ["Zr", 0.6714, 0.4689, 0.6199], ["O", 0.992, 0.0613, 0.4808], ["Zr", 0.0839, 0.6932, 0.764], ["Zr", 0.5849, 0.5831, 0.8277], ["O", 0.7642, 0.1285, 0.542], ["O", 0.759, 0.3107, 0.6019], ["O", 0.2485, 0.4958, 0.6951]]}, "structure_after_r2scan": {"lattice_angstrom": [[10.99, 0.0, 0.0], [0.0, 10.99, 0.0], [0.0, 0.0, 31.908]], "sites_fractional": [["Si", 0.9572, 0.007, 0.4372], ["Si", 0.2733, 0.2529, 0.4253], ["Si", 0.9761, 0.4707, 0.4295], ["Si", 0.2585, 0.7836, 0.4318], ["Si", 0.4919, 0.9704, 0.4322], ["Si", 0.7519, 0.2802, 0.4272], ["Si", 0.4588, 0.4765, 0.4348], ["Si", 0.7797, 0.7733, 0.4373], ["Ge", 0.1203, 0.3637, 0.3865], ["Si", 0.3908, 0.1187, 0.388], ["Ge", 0.1094, 0.8928, 0.3939], ["Si", 0.3632, 0.6292, 0.3915], ["Ge", 0.6124, 0.3913, 0.3882], ["Si", 0.8577, 0.1287, 0.3881], ["Ge", 0.6305, 0.8617, 0.3897], ["Si", 0.8827, 0.6325, 0.3925], ["Si", 0.9925, 0.2423, 0.3439], ["Ge", 0.2504, 0.0013, 0.3458], ["Si", 0.003, 0.7537, 0.3466], ["Ge", 0.2475, 0.4997, 0.3449], ["Si", 0.5028, 0.2512, 0.3443], ["Ge", 0.7459, 0.9968, 0.3439], ["Si", 0.4964, 0.7433, 0.3458], ["Ge", 0.7532, 0.51, 0.3457], ["Si", 0.1236, 0.1264, 0.3014], ["Si", 0.3764, 0.3736, 0.3014], ["Si", 0.1236, 0.6264, 0.3014], ["Si", 0.3764, 0.8736, 0.3014], ["Si", 0.6236, 0.1264, 0.3014], ["Si", 0.8764, 0.3736, 0.3014], ["Si", 0.6236, 0.6264, 0.3014], ["Si", 0.8764, 0.8736, 0.3014], ["Si", 0.9986, 0.0014, 0.2593], ["Si", 0.2514, 0.2486, 0.2593], ["Si", 0.9986, 0.5014, 0.2593], ["Si", 0.2514, 0.7486, 0.2593], ["Si", 0.4986, 0.0014, 0.2593], ["Si", 0.7514, 0.2486, 0.2593], ["Si", 0.4986, 0.5014, 0.2593], ["Si", 0.7514, 0.7486, 0.2593], ["Ge", 0.1236, 0.3736, 0.2162], ["Si", 0.3764, 0.1264, 0.2162], ["Ge", 0.1236, 0.8736, 0.2162], ["Si", 0.3764, 0.6264, 0.2162], ["Ge", 0.6236, 0.3736, 0.2162], ["Si", 0.8764, 0.1264, 0.2162], ["Ge", 0.6236, 0.8736, 0.2162], ["Si", 0.8764, 0.6264, 0.2162], ["Si", 0.9986, 0.2486, 0.1722], ["Ge", 0.2514, 0.0014, 0.1722], ["Si", 0.9986, 0.7486, 0.1722], ["Ge", 0.2514, 0.5014, 0.1722], ["Si", 0.4986, 0.2486, 0.1722], ["Ge", 0.7514, 0.0014, 0.1722], ["Si", 0.4986, 0.7486, 0.1722], ["Ge", 0.7514, 0.5014, 0.1722], ["Si", 0.1236, 0.1264, 0.1292], ["Si", 0.3764, 0.3736, 0.1292], ["Si", 0.1236, 0.6264, 0.1292], ["Si", 0.3764, 0.8736, 0.1292], ["Si", 0.6236, 0.1264, 0.1292], ["Si", 0.8764, 0.3736, 0.1292], ["Si", 0.6236, 0.6264, 0.1292], ["Si", 0.8764, 0.8736, 0.1292], ["Si", 0.0045, 0.9981, 0.0837], ["Si", 0.25, 0.249, 0.0872], ["Si", 0.9987, 0.5008, 0.0855], ["Si", 0.2493, 0.7515, 0.0855], ["Si", 0.5012, 0.9997, 0.0857], ["Si", 0.7555, 0.2448, 0.0857], ["Si", 0.501, 0.4998, 0.0889], ["Si", 0.7515, 0.7487, 0.0874], ["Ge", 0.1239, 0.3711, 0.0418], ["Si", 0.378, 0.1302, 0.0443], ["Ge", 0.1291, 0.8699, 0.0362], ["Si", 0.3806, 0.6266, 0.0464], ["Ge", 0.6267, 0.3748, 0.0467], ["Si", 0.8812, 0.1237, 0.0391], ["Ge", 0.627, 0.8708, 0.0422], ["Si", 0.8729, 0.6262, 0.0434], ["Si", 0.0239, 0.2306, 0.9965], ["Ge", 0.252, 0.0259, 0.9935], ["Si", 0.9779, 0.7558, 0.9979], ["Ge", 0.2813, 0.4807, 0.0025], ["Si", 0.4875, 0.2709, 0.0046], ["Ge", 0.7758, 0.9724, 0.9956], ["Si", 0.5202, 0.7226, 0.0028], ["Ge", 0.7321, 0.5107, 0.9994], ["O", 0.0081, 0.5689, 0.6497], ["O", 0.0303, 0.4804, 0.4764], ["O", 0.985, 0.2895, 0.951], ["O", 0.0643, 0.8947, 0.554], ["Zr", 0.4622, 0.7202, 0.5982], ["O", 0.5473, 0.9731, 0.4802], ["Ca", 0.4451, 0.1255, 0.6334], ["O", 0.5653, 0.811, 0.6449], ["O", 0.4457, 0.526, 0.6971], ["O", 0.7281, 0.7276, 0.9148], ["Zr", 0.3155, 0.5459, 0.7471], ["O", 0.759, 0.9451, 0.701], ["Zr", 0.6526, 0.9495, 0.5335], ["O", 0.68, 0.2626, 0.4712], ["O", 0.9326, 0.7775, 0.724], ["O", 0.0293, 0.6704, 0.9604], ["O", 0.9094, 0.6383, 0.5589], ["O", 0.1504, 0.036, 0.8798], ["Zr", 0.0941, 0.559, 0.9158], ["Ca", 0.9427, 0.0722, 0.5464], ["O", 0.5102, 0.3253, 0.6548], ["O", 0.705, 0.1859, 0.879], ["O", 0.4958, 0.3132, 0.5538], ["O", 0.8736, 0.3622, 0.4385], ["O", 0.0182, 0.0543, 0.7208], ["O", 0.2026, 0.7083, 0.7207], ["O", 0.5473, 0.2146, 0.7518], ["O", 0.1293, 0.1363, 0.9756], ["Ca", 0.7743, 0.8475, 0.7716], ["O", 0.1495, 0.6822, 0.8784], ["Zr", 0.7004, 0.929, 0.6314], ["O", 0.3052, 0.8616, 0.8533], ["Ca", 0.1032, 0.3526, 0.8129], ["O", 0.101, 0.8228, 0.7967], ["O", 0.646, 0.7435, 0.8346], ["Zr", 0.8028, 0.2111, 0.6505], ["O", 0.282, 0.2476, 0.6638], ["O", 0.3523, 0.8583, 0.5745], ["O", 0.7275, 0.5109, 0.8416], ["O", 0.763, 0.4451, 0.9523], ["O", 0.576, 0.8953, 0.7511], ["Zr", 0.0336, 0.416, 0.6945], ["O", 0.8652, 0.8918, 0.4516], ["O", 0.3357, 0.7067, 0.6451], ["O", 0.8867, 0.6555, 0.7994], ["O", 0.7234, 0.013, 0.9449], ["O", 0.1522, 0.5326, 0.7786], ["Zr", 0.2176, 0.7846, 0.5447], ["O", 0.7983, 0.8746, 0.5656], ["Ca", 0.4734, 0.7206, 0.488], ["Zr", 0.0803, 0.3007, 0.4921], ["Ca", 0.8151, 0.6212, 0.6726], ["O", 0.3808, 0.8707, 0.4395], ["O", 0.3648, 0.3635, 0.4383], ["Ca", 0.8194, 0.3604, 0.8953], ["O", 0.4653, 0.5213, 0.603], ["O", 0.3545, 0.6415, 0.5449], ["Zr", 0.9062, 0.1697, 0.756], ["O", 0.4294, 0.6475, 0.7828], ["Zr", 0.559, 0.7642, 0.9057], ["O", 0.9263, 0.84, 0.8633], ["Zr", 0.5566, 0.386, 0.7173], ["Zr", 0.6637, 0.2789, 0.5331], ["Zr", 0.5909, 0.112, 0.9154], ["Ca", 0.4347, 0.8122, 0.7001], ["Zr", 0.3435, 0.0239, 0.8788], ["O", 0.9984, 0.2738, 0.5443], ["O", 0.0617, 0.288, 0.7385], ["Ca", 0.2223, 0.1594, 0.7247], ["O", 0.5782, 0.9959, 0.5858], ["Zr", 0.8151, 0.4846, 0.7845], ["O", 0.2485, 0.4392, 0.5978], ["Ca", 0.4725, 0.8571, 0.8099], ["Zr", 0.1199, 0.848, 0.8568], ["Zr", 0.161, 0.6788, 0.6574], ["Zr", 0.3652, 0.4546, 0.5448], ["Zr", 0.3392, 0.4122, 0.6503], ["O", 0.5596, 0.2124, 0.9657], ["O", 0.7048, 0.4375, 0.6732], ["O", 0.4827, 0.6113, 0.8822], ["O", 0.9224, 0.5199, 0.7305], ["Zr", 0.8255, 0.6817, 0.8655], ["O", 0.1708, 0.3704, 0.8873], ["O", 0.7004, 0.4611, 0.5431], ["O", 0.0719, 0.8392, 0.648], ["O", 0.2143, 0.1951, 0.4669], ["O", 0.4691, 0.4012, 0.837], ["O", 0.8916, 0.8648, 0.9802], ["Ca", 0.8496, 0.0454, 0.8627], ["O", 0.5831, 0.7576, 0.5471], ["O", 0.2299, 0.7533, 0.481], ["O", 0.2475, 0.523, 0.9504], ["O", 0.8735, 0.0505, 0.6326], ["O", 0.3916, 0.3817, 0.755], ["O", 0.9713, 0.2129, 0.8687], ["O", 0.6936, 0.6119, 0.6075], ["O", 0.4784, 0.516, 0.4838], ["O", 0.4225, 0.1956, 0.8846], ["O", 0.7206, 0.7182, 0.4807], ["O", 0.3915, 0.3678, 0.9827], ["Zr", 0.9411, 0.9245, 0.6854], ["O", 0.2516, 0.2225, 0.7974], ["Zr", 0.4244, 0.2369, 0.8071], ["O", 0.9536, 0.3137, 0.6521], ["Zr", 0.1023, 0.2108, 0.9067], ["O", 0.1296, 0.6814, 0.5875], ["O", 0.4311, 0.0234, 0.6966], ["O", 0.2142, 0.3961, 0.5202], ["O", 0.8419, 0.8045, 0.641], ["O", 0.429, 0.0565, 0.8177], ["Zr", 0.9637, 0.7875, 0.5911], ["Ca", 0.0512, 0.4677, 0.5771], ["Ca", 0.3874, 0.41, 0.905], ["O", 0.6462, 0.4905, 0.7617], ["O", 0.524, 0.945, 0.8891], ["O", 0.3234, 0.0182, 0.944], ["O", 0.89, 0.3255, 0.795], ["O", 0.6384, 0.0959, 0.6577], ["O", 0.8357, 0.0406, 0.7914], ["O", 0.9361, 0.539, 0.8834], ["Zr", 0.7359, 0.6386, 0.5443], ["O", 0.7767, 0.2073, 0.7153], ["O", 0.6099, 0.6155, 0.9865], ["Zr", 0.5967, 0.0552, 0.721], ["O", 0.4698, 0.7847, 0.9602], ["Zr", 0.6294, 0.4401, 0.6149], ["O", 0.9892, 0.0914, 0.4771], ["Zr", 0.0492, 0.6859, 0.7629], ["Zr", 0.5487, 0.5614, 0.8258], ["O", 0.7407, 0.108, 0.5332], ["O", 0.7239, 0.2828, 0.5985], ["O", 0.2062, 0.4905, 0.6887]]}, "definitions": "The barrier for holes is the channel's valence edge less the insulator's, and that for electrons is the insulator's conduction edge less the channel's. By our own rule, the glass's valence edge passes over one filled level for every 20 anions, which in oxides usually puts it 0.2 to 0.7 eV under the highest, and with nitrogen can put it further. Its conduction edge passes over up to as many empty levels that are spread over fewer than ten atoms.", "notes_on_the_results": {"why_null": "On silicon, melts by this potential put the conduction edges of Al₂O₃, AlN and ZrO₂ 0.9 to 1.7 eV below those from internal photoemission. Si₃Ge wasn't compared, but its faces are mostly silicon, so its barriers are left null too where the cations are mostly Al or mostly Zr."}, "run_times": ["r²SCAN and HSE06 on the channel's crystal in our DFT code (8 atoms): 120 s on 16 vCPUs (Intel Xeon).", "melt, quench and vibrations of the glass with PET-MAD, 6 runs (100 atoms): 851 to 1,569 s each on 4 vCPUs (AMD EPYC, Intel Xeon).", "r²SCAN relaxation of the glass in our DFT code, 6 runs (100 atoms): 178 to 319 s each on 16 vCPUs (Intel Xeon).", "levels of the glass in our DFT code, once with HSE06 and twice with dielectric-dependent PBE0, 6 runs (100 atoms): 159 to 782 s each on 16 vCPUs (AMD EPYC, Intel Xeon).", "melt and quench of the insulator on the channel with PET-MAD, 10 runs (220 atoms): 408 to 1,580 s each on 16 vCPUs (AMD EPYC, Intel Xeon).", "r²SCAN relaxation of the stack in our DFT code, 10 runs (220 atoms): 159 to 404 s each on 16 vCPUs (AMD EPYC, Intel Xeon)."]}